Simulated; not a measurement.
{"formula": "InSn2", "space_group": "C2/m", "property": "relaxed structure and formation energy", "method": {"name": "r²SCAN", "program": "dft", "known_error": "On alloys and other crystals with few anions or none in our tests, it missed measured formation enthalpies by 0.05 eV per atom and volumes by 1.5% on average. Its competing phases and elements may have used any of our builds. Put on one zero, their energies agreed within 0.13 meV per atom in nine of ten, but about one magnetic run in fifty ended in another state."}, "notes": ["The values with spin–orbit coupling rest on a further run, with no atom moved. All the others leave it out.", "The hull is built from a list of measured and predicted phases of these elements, in the same method. Most of those were relaxed by a learned potential and then loosely by DFT, which in a few left the potential's cell as it was.", "The states at the Fermi level are averaged over about 0.1 eV.", "The formation energy is relative to tetragonal In and grey Sn.", "r²SCAN puts grey tin, the reference for Sn, about 0.1 eV per atom too far below white tin, the metal (against the real difference in Mehl et al., arXiv:2010.07168). So a metal's formation energy can be about 0.1 eV too high for each Sn atom, as our fit to measured intermetallics also finds, with a wide scatter. That changes its energy above the hull only where elemental Sn is a competing phase."], "structure": {"cell": {"a": 5.582, "b": 3.497, "c": 8.403, "beta": 99.79}, "sites": [["In", "2a", 0, 0, 0], ["Sn", "4i", 0.2979, 0, 0.6672]], "relaxed_in": "r²SCAN", "before_relaxation": {"source": "a calculated one from the Alexandria database", "space_group": "C2/m", "cell": {"a": 5.779, "b": 3.349, "c": 8.983, "beta": 108.29}, "sites": [["In", "2a", 0, 0, 0], ["Sn", "4i", 0.2652, 0, 0.6618]]}}, "values": {"formation_energy_eV_per_atom": 0.158, "energy_above_hull_meV_per_atom": 158, "cohesive_energy_eV_per_atom": 2.82, "band_gap_eV": 0.0, "states_at_fermi_level_per_eV_per_atom": 0.5, "unenhanced_sommerfeld_coefficient_mJ_per_K2_per_mol_of_atoms": 1.18, "density_g_per_cm3": 7.24, "volume_Å3_per_atom": 26.94, "magnetic_order": "none", "formation_energy_with_spin_orbit_eV_per_atom": 0.162, "band_gap_with_spin_orbit_eV": 0.0, "states_at_fermi_level_with_spin_orbit_per_eV_per_atom": 0.5, "dimensions_of_bonding": 3, "is_polar": false, "nearest_neighbours_Å": {"Sn–Sn": 3.27, "In–In": 3.29}, "neighbours": {"In": "6 In (4 at 3.29 and 2 at 3.50 Å) and 6 Sn (4 at 3.33 and 2 at 3.49 Å) [cuboctahedron]", "Sn": "8 Sn (2 at 3.27, 4 at 3.29 and 2 at 3.50 Å) and 3 In (2 at 3.33 and 1 at 3.49 Å)"}, "lowest_mixture_of_other_formulas": [{"formula": "Sn", "share_of_atoms": 0.667}, {"formula": "In", "share_of_atoms": 0.333}], "energy_above_that_mixture_meV_per_atom": 158}, "notes_on_the_results": {"notes": ["DFT reaches this structure both by itself and after a learned potential has taken the relaxation's first steps. No distortion of lower symmetry was looked for, except any that an order of spins or orbitals brings, so the crystal may be unstable against one.", "Another structure of this formula, one from Alexandria in space group I4/mmm, is level with the crystal, and has nearly the same volume.", "No moments survive from a start with parallel spins."]}, "run_times": {"relaxation_and_ground_state": ["The learned potential PET-MAD, first guess at the structure, which DFT may not use (3 atoms): 16 s on 4 vCPUs (AMD EPYC).", "r²SCAN single point, 4 runs (3 atoms): from 6 s (120 k-points, spin-polarised) to 10 s (400 k-points, spin-polarised, light settings) on 4 vCPUs (AMD EPYC), summing to 29 s.", "r²SCAN relaxation, 4 runs (3 atoms): from 9 s (192 k-points, 5 steps) to 25 s (484 k-points, 10 steps) on 4 vCPUs (AMD EPYC), summing to 80 s.", "r²SCAN relaxation (3 atoms, 2,592 k-points, 9 steps): 34 s on 16 vCPUs (AMD EPYC).", "r²SCAN single point with band energies (3 atoms, 576 k-points, bands at 704 k-points): 18 s on 4 vCPUs (AMD EPYC).", "r²SCAN single point with density of states (3 atoms, 1,944 k-points): 11 s on 16 vCPUs (AMD EPYC).", "r²SCAN+SOC single point with density of states (3 atoms, 1,944 k-points): 26 s on 16 vCPUs (AMD EPYC).", "Together these used 28 vCPU-minutes."]}}